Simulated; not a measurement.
{"formula": "Pd7CuAu4", "space_group": "P-1", "property": "magnetic ground state among collinear orders", "method": {"name": "r²SCAN", "program": "dft", "known_error": "On metals with no moment on V to Ni or in an f shell in our tests, it told rightly whether a magnet has a net moment or is an antiferromagnet in 4 of 7, gave moments to 7 of 18 that have no magnetic order, and made weak magnets' moments several times too large. Its competing phases and elements may have used any of our builds. Put on one zero, their energies agreed within 0.13 meV per atom in nine of ten, but about one magnetic run in fifty ended in another state."}, "notes": ["The moments are spins alone, and a site's is that within a sphere whose radius is about 0.4 of its atom's shortest bond.", "A label such as Pd1 counts that element's sites, in the structure's order.", "The values with spin–orbit coupling rest on a further run, with no atom moved and the spins started along c. All the others leave it out."], "caution": "Some of these results are doubtful; see the notes after them.", "values": {"magnetic_order": "ferromagnetic", "kind_of_order_is_decided_in_this_method": false, "net_moment_μB_per_formula_unit": 0.62, "magnetisation_T": 0.039, "site_moments_μB": {"Pd1": 0.09, "Pd2": 0.06, "Pd3": 0.07, "Pd4": 0.13}, "spin_polarisation_at_fermi_level_percent": -30, "with_spin_orbit": {"net_spin_moment_μB_per_formula_unit": 0.0}, "without_it_on_the_same_k_points": {"net_spin_moment_μB_per_formula_unit": 0.27}, "list_of_orders": [{"order": "parallel spins", "energy_meV_per_magnetic_atom": 0}, {"order": "no moments", "energy_meV_per_magnetic_atom": 0.9}]}, "structure": {"cell": {"a": 4.862, "b": 5.598, "c": 7.387, "alpha": 100.45, "beta": 108.94, "gamma": 90.32}, "sites": [["Pd", "1a", 0, 0, 0], ["Pd", "2i", 0.1656, 0.4176, 0.6729], ["Pd", "2i", 0.3282, 0.829, 0.326], ["Pd", "2i", 0.499, 0.7445, 0.0013], ["Cu", "1c", 0, 0.5, 0], ["Au", "2i", 0.1719, 0.9186, 0.6685], ["Au", "2i", 0.3276, 0.3364, 0.3275]], "relaxed_in": "r²SCAN", "starting_structure": "a calculated one from the Alexandria database"}, "ground_state": {"method": "r²SCAN", "program": "dft", "energy_above_hull_meV_per_atom": 18}, "notes_on_the_results": {"notes": ["By their coarse meshes of k-points, the list's energies can be several meV off.", "The polarisation is averaged over about 0.1 eV, and is negative since it favours the minority spin.", "The magnetic order is undecided, since the lowest states are too close to rank with confidence. One of them has no moments, and the values are for another. DFT often gives a metal weak moments that the real one lacks, so this one's may not be real.", "This is the lowest state found from ten collinear starts. The list's distances and energies, per magnetic atom, are from rougher runs with fewer k-points, on the structure relaxed from parallel spins. With the full k-points, and relaxed only where that promised a gain, the best other state lies 0.9 meV per magnetic atom higher. The atoms that count as magnetic here are 5/7 of the Pd.", "Its states at the Fermi level have no value with spin–orbit coupling, since the ground state and the further runs with it and without it don't all have the same net moment, which may or may not be the coupling's doing.", "The moments vanish in a run with spin–orbit coupling, so the magnetic order that is given may exist only without it."]}}